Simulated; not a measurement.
{"formula": "LiTiF4", "space_group": "Cmmm", "property": "relaxed structure and formation energy", "method": {"name": "r²SCAN+U (U = 1.4 eV on Ti)", "program": "dft", "known_error": "On oxides and halides with a U in our tests, it missed measured formation enthalpies by 0.03 eV per atom and volumes by 1% on average. Its competing phases and elements may have used any of our builds. Put on one zero, their energies agreed within 0.13 meV per atom in nine of ten, but about one magnetic run in fifty ended in another state."}, "notes": ["The hull is built from a list of measured and predicted phases of these elements, in the same method. Most of those were relaxed by a learned potential and then loosely by DFT, which in a few left the potential's cell as it was.", "The energies of the metals with a U, and of O₂, F₂ and Cl₂, each have a shift that is fitted to measured formation enthalpies.", "In our tests on fluorides of Cr and Co, the method favoured the metal's higher valence by about 0.2 eV per metal atom, which bears on the energy above the hull.", "A label such as F1 counts that element's sites, in the structure's order.", "The formation energy is relative to bcc Li, Ti's fitted energy and F₂'s fitted energy.", "Its gap is called direct or indirect in the zone of the magnetic cell, which is twice as large as the crystal's primitive cell and folds its bands.", "In our tests on five chlorides and bromides, the gap in r²SCAN with a U was up to 1.5 eV too narrow. We have tested no fluoride, whose gap may be several eV too narrow.", "r²SCAN+U can choose the wrong magnetic order, or give one to a crystal that really has none.", "A U can give moments to a compound with one d electron that really has none, as it does the metal SrVO₃, and VO₂, whose ions really pair."], "caution": "Some of these results are doubtful; see the notes after them.", "values": {"formation_energy_eV_per_atom": -3.531, "energy_above_hull_meV_per_atom": 0, "band_gap_eV": 2.4, "gap_is_direct": false, "least_direct_gap_eV": 2.42, "density_g_per_cm3": 3.26, "volume_Å3_per_atom": 11.12, "magnetic_order": "antiferromagnetic", "kind_of_order_is_decided_in_this_method": false, "net_moment_μB_per_formula_unit": 0.0, "dimensions_of_bonding": 3, "is_polar": false, "nearest_neighbours_Å": {"Ti–F": 1.89, "Li–F": 1.99}, "neighbours": {"Li": "6 F (2 at 1.99 and 4 at 2.07 Å) [LiF₆ octahedron, angles 80 to 100°]", "Ti": "6 F (2 at 1.89 and 4 at 2.04 Å) [TiF₆ octahedron, angles 78 to 102°]", "F1": "1 Ti at 1.89 Å and 2 Li at 2.07 Å", "F2": "1 Li at 1.99 Å and 2 Ti at 2.04 Å"}, "shortest_distances_of_other_pairs_Å": {"Li–Li": 3.16, "Ti–Ti": 3.16, "Li–Ti": 3.59}, "lowest_mixture_of_other_formulas": [{"formula": "TiF3", "space_group": "C2/c", "share_of_atoms": 0.667, "formation_energy_eV_per_atom": -3.682, "structure_is_from": "the Materials Project"}, {"formula": "LiF", "space_group": "Fm-3m", "share_of_atoms": 0.333, "formation_energy_eV_per_atom": -3.182, "structure_is_from": "the Materials Project"}], "energy_above_that_mixture_meV_per_atom": -16}, "structure": {"cell": {"a": 6.452, "b": 6.55, "c": 3.157}, "sites": [["Li", "2a", 0, 0, 0], ["Ti", "2c", 0.5, 0, 0.5], ["F", "4h", 0.2064, 0, 0.5], ["F", "4i", 0, 0.3034, 0]], "relaxed_in": "r²SCAN+U (U = 1.4 eV on Ti)", "before_relaxation": {"source": "a calculated one, made by putting other elements into a structure from the Materials Project or the Crystallography Open Database and relaxing it with the learned potential PET-OMat", "space_group": "Cmmm", "cell": {"a": 6.543, "b": 6.724, "c": 3.15}, "sites": [["Li", "2a", 0, 0, 0], ["Ti", "2c", 0.5, 0, 0.5], ["F", "4h", 0.2083, 0, 0.5], ["F", "4i", 0, 0.3056, 0]]}}, "notes_on_the_results": {"notes": ["DFT reaches this structure both by itself and after a learned potential has taken the relaxation's first steps. No distortion of lower symmetry was looked for, except any that an order of spins or orbitals brings, so the crystal may be unstable against one.", "The lowest orders lie so close that the rougher and the final runs rank them differently, so the kind of order isn't decided.", "The lowest orders that were compared lie within 1 meV per magnetic atom of each other, so in this method the crystal would order only below about 10 K, if at all, unless other pairs of spins couple more strongly.", "Through its 6 F, Li shares edges with 2 Li, and corners with 8 Ti. Through its 6 F, Ti shares edges with 2 Ti, and corners with 8 Li.", "Another structure of this formula, one built by analogy with a form of NaTiF₄, in space group Pbcn, lies 9 meV per atom above the crystal.", "Occupations of the d shells' natural orbitals, out of 1 for each spin, with U = 1.4 eV on Ti: Ti, majority 0.99, 0.21, 0.15, 0.11, 0.10 and minority 0.19, 0.14, 0.10, 0.09, 0.05.", "The electrons with a U may settle in several states, and this is the lowest that a search found in this cell."]}, "run_times": {"relaxation_and_ground_state": ["The learned potential PET-MAD, first guess at the structure, which DFT may not use (6 atoms): 13 s on 4 vCPUs (AMD EPYC).", "r²SCAN+U single point, 20 runs: from 8 s (6 atoms, 128 k-points, light settings) to 31 s (24 atoms, 32 k-points, spin-polarised, light settings) on 4 vCPUs (Intel Xeon), summing to 6.3 min.", "r²SCAN+U single point (24 atoms, 128 k-points, spin-polarised): 26 s on 16 vCPUs (Intel Xeon).", "r²SCAN+U search for the lowest filling of the orbitals, 3 runs (spin-polarised, light settings): from 8 s (12 atoms, 3×3×3 k-mesh) to 27 s (6 atoms, 45 k-points) on 4 vCPUs (Intel Xeon), summing to 49 s.", "r²SCAN+U relaxation, 4 runs (spin-polarised): from 10 s (6 atoms, 90 k-points, 5 steps) to 27 s (12 atoms, 4×4×4 k-mesh, 6 steps) on 4 vCPUs (Intel Xeon), summing to 67 s.", "r²SCAN+U relaxation (24 atoms, 32 k-points, spin-polarised, 5 steps): 13 s on 16 vCPUs (Intel Xeon).", "r²SCAN+U single point with band energies, 2 runs (12 atoms, 256 k-points, spin-polarised): 11 s (bands at 107 k-points) and 21 s (bands at 19 k-points) on 16 vCPUs (Intel Xeon).", "Together these used 53 vCPU-minutes."]}}